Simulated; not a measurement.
{"formula": "Zr9Pt11", "space_group": "I4/m", "property": "orbital make-up of the electronic states", "method": {"name": "r²SCAN, with Löwdin's projections of the states", "program": "our DFT code", "known_error": "In our tests on 61 crystals, our DFT code and VASP agreed within 0.05 eV on a centre and 1 point on a share nine times in ten, but another choice of orbitals often changes a share by 10 to 60% of itself, and typically moves a centre by 0.1 eV, or by 0.3 for an early metal's d and 0.7 for a metal's p."}, "notes": ["Our DFT code projects the states on free atoms' orbitals, made orthogonal by Löwdin's method, and our own script averages over energy, so counts and shares are approximate.", "A shell's centre is the mean energy of the middle 80% of its filled states, over all its element's atoms, and its marks are the means around their 10% and 90% points. Its count includes its share of the bonds, so a formally empty shell has one too.", "Energies are from the Fermi level, and states are counted down to −12 eV, or −17 for Zr 4d. A shell may have gaps between its marks, so its centre is a mean and needn't be a level. Weight in a distant band can pull a mark far out, and the centre too.", "Densities of states are of both spins, and are converged to about 5%, except beside narrow peaks and in dips. Those at the Fermi level are averaged over about 0.1 eV, so beside a steep edge they take in its tail.", "The rest of the states lies in shells that aren't named, such as most elements' outer s, or in no orbital, as between the atoms. Most metals' empty p shells aren't projected on, so their neighbours' counts and shares take in part of that weight.", "These states are calculated without spin–orbit coupling, which would split Pt 5d."], "values": {"filled_shells": {"Zr 4d": {"electrons_per_atom": 2.9, "centre_eV": -3.09, "lower_mark_eV": -5.7, "upper_mark_eV": -0.4}, "Pt 5d": {"electrons_per_atom": 8.9, "centre_eV": -3.92, "lower_mark_eV": -5.4, "upper_mark_eV": -2.2}}, "states_at_the_fermi_level_per_eV_per_atom": 0.57, "mean_states_per_eV_per_atom_in_ranges_from_the_fermi_level": {"−1.5 to 0 eV": 0.52, "−0.3 to 0 eV": 0.55, "0 to 0.3 eV": 0.65, "0 to 1.5 eV": 0.85}, "shares_at_the_fermi_level_percent": {"Zr 4d": 62, "Pt 5d": 18, "the rest": 20}, "states_at_the_fermi_level_per_eV_per_atom_of_its_element": {"Zr 4d": 0.78, "Pt 5d": 0.19}}, "structure": {"cell": {"a": 10.432, "c": 6.812}, "sites": [["Zr", "2a", 0, 0, 0], ["Zr", "8h", 0.0951, 0.3076, 0], ["Zr", "8h", 0.2492, 0.5819, 0], ["Pt", "2b", 0, 0, 0.5], ["Pt", "4d", 0, 0.5, 0.25], ["Pt", "16i", 0.115, 0.7708, 0.2086]], "relaxed_in": "r²SCAN", "starting_structure": "a calculated one from the Materials Project"}, "ground_state": {"method": "r²SCAN", "program": "our DFT code", "energy_above_hull_meV_per_atom": 98, "magnetic_order": "none"}, "notes_on_the_results": {"notes": ["Within 1.5 eV of the Fermi level the density of states, per eV and atom and averaged over about 0.1 eV, is highest (1.05) at +1.05 eV. Within 1.5 eV of the Fermi level it is lowest (0.29) at −1.25 eV."]}, "run_times": {"this_property": ["Our DFT code, r²SCAN single point with density of states (20 atoms, 6×6×6 k-mesh, 12×12×12 k-mesh for the density of states): 1.7 min on 16 vCPUs (AMD EPYC)."]}}